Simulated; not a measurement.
{"fragment": "CH3CHCHC(CH3)O", "formula": "C5H8O", "face": "Mo(110)", "about": "Part of a network of reactions for the thermal atomic layer deposition of Mo on itself. The slab was cut from the crystal at rev-vdW-DF2's lattice (a = 3.149 Å), and is 6.7 Å thick, with its lowest 50% of atoms held. In rev-vdW-DF2's tests of this slab with Cl, CO and an adatom, a finer k-mesh than the energies' moved an energy of adsorption by up to 0.03 eV (1.5%), a wider cell (where the site was the same) by 0.02 eV (0.8%), and more held layers by 0.02 eV (0.9%), where the percentages are of those energies' mean size. ", "method": "Plane-wave PAW DFT. rev-vdW-DF2 made the structures and vibrations, from starts that learned potentials proposed, and r²SCAN+rVV10, optB88-vdW and RPBE are single points on those structures. optB88-vdW is close kin to rev-vdW-DF2, so their agreement shows little, and RPBE has no dispersion, so it binds large fragments too weakly. A star marks what is adsorbed. Each fragment is alone in its cell on a clean face, where a film that grows is crowded and rough. Energies are electronic, with no zero-point energy unless they say so. The slab is Mo64, with its lowest 32 atoms held, in a cell of 1.12 nm² by 25 Å, with a dipole correction. Its k-mesh is 2×2 shifted for structures and 3×3 for energies, which are extrapolated from a Gaussian smearing of 0.2 eV. Each energy had a search for lower electronic states. rev-vdW-DF2's also tested for a magnet, and the other methods have spin only where it found one. Free molecules and solids were relaxed in rev-vdW-DF2 too, in cells and meshes of their own, and each method has one cutoff for them and the slab. Atoms count as bonded within 1.22 times the sum of their covalent radii plus 0.1 Å, and hollows of different stacking aren't told apart. Wavenumbers are with the slab held still, so by the reduced mass the stretch of a bond to one of its atoms is too low, by up to about half where that atom is much the lighter.", "search": "The learned potential PET-MAD relaxed 64 starts, which were made by docking it at random sites. It then tried 32 changes to the lowest. Another learned potential relaxed 96 more starts. DFT relaxed 5 of the proposed structures.", "known_errors": ["Against 9 binding energies of H, O and small molecules on Ru, Rh and Ir, derived from measurements, the mean absolute error was 0.33 eV (29% of the mean size) in rev-vdW-DF2, 0.49 (43%) in r²SCAN+rVV10, 0.33 (29%) in optB88-vdW and 0.29 (25%) in RPBE. In rev-vdW-DF2, all of them were too strong. RPBE's error is mostly that of NH₃ and two alkanes, which it binds too weakly or not at all. In rev-vdW-DF2, 7 differences between them of over 0.2 eV (0.61 on average) were 25% off, and 100% had the right sign. So rev-vdW-DF2 missed our pass mark (0.2 eV and 25%, with differences under 50% off and 85% right in sign). Trends between faces are barely tested. No measured case had a halogen, a precursor or a large ligand, or was on Mo or a compound.", "A random 75 early fragments were searched again, about three times as hard and from another seed. In rev-vdW-DF2 that found a state over 0.1 eV lower (3% of a mean formation energy) in 6 of them, by at most 0.8 eV. The larger ones among them had had about 50 to 65 starts on PET-MAD, where later ones have 112."], "adsorption_energy_eV": {"reaction": "CH3CHCHC(CH3)O(g) → CH3CHCHC(CH3)O*", "rev-vdW-DF2": -3.06, "r²SCAN+rVV10": -3.42, "optB88-vdW": -2.95, "RPBE": -1.27, "range": "2.15 eV, 80% of their mean size (0.47 eV without RPBE)", "signs": "agree"}, "formation_energy_eV": {"reaction": "5 CH4(g) + H2O(g) → CH3CHCHC(CH3)O* + 7 H2(g)", "rev-vdW-DF2": 2.34, "r²SCAN+rVV10": 2.66, "optB88-vdW": 2.35, "RPBE": 4.69, "range": "2.35 eV, 78% of their mean size (0.32 eV without RPBE)", "signs": "agree"}, "desorption": {"about": "Whole, by detailed balance with an ideal gas, assuming that every collision sticks with no barrier, on 15 sites a nm². It may react sooner. The adsorbate's atoms vibrate harmonically on a rigid slab, with imaginary modes and those under 50 cm⁻¹ raised to that, which understates the entropy of what is loosely bound.", "°C": [200, 300, 400], "rev-vdW-DF2_zero_point_change_on_adsorbing_eV": -0.08, "free_energy_of_adsorption_at_10_Pa_eV": {"rev-vdW-DF2": [-1.63, -1.31, -1.0], "r²SCAN+rVV10": [-1.99, -1.67, -1.36], "optB88-vdW": [-1.52, -1.21, -0.89], "RPBE": [0.16, 0.48, 0.79]}, "log10_rate_constant_per_s": {"rev-vdW-DF2": [-13.4, -7.6, -3.6], "r²SCAN+rVV10": [-17.2, -10.8, -6.3], "optB88-vdW": [-12.3, -6.7, -2.8], "RPBE": [5.7, 8.1, 9.8], "range": [22.9, 18.9, 16.1], "range_without_RPBE": [4.9, 4.1, 3.5]}}, "in_rev-vdW-DF2": {"bonded": "C to 1 Mo (×3); H to 1 Mo (×2); C to 3 Mo; O to 3 Mo", "bonds_to_the_slab_Å": {"C1–Mo(s)": [2.64], "H3–Mo(s)": [2.11], "C5–Mo(s)": [2.38, 2.46, 2.5], "H6–Mo(s)": [2.04], "C7–Mo(s)": [2.19], "C9–Mo(s)": [2.15], "O14–Mo(s)": [2.12, 2.21, 2.23]}, "own_bonds_Å": {"C1–H3": 1.14, "C1–C5": 1.52, "C5–H6": 1.15, "C5–C7": 1.5, "C7–C9": 1.49, "C9–C10": 1.5, "C9–O14": 1.48}, "bader_charge_e": -1.48, "bader_charges_e": {"C1": -0.02, "C5": -0.35, "C7": -0.22, "C9": 0.14, "C10": 0.04, "O14": -1.07}, "work_function_eV": {"clean": 4.84, "with_it": 4.14}, "d_band_centre_of_the_bonded_atoms_when_clean_eV": -0.21, "largest_move_of_a_slab_atom_Å": 0.13, "wavenumbers_cm-1": "117 127 139 184 213 226 236 257 315 337 399 428 496 498 538 658 762 879 922 969 1000 1021 1038 1078 1096 1156 1247 1266 1336 1346 1378 1414 1422 1493 2377 2484 2894 2917 2946 2976 3007 3023", "poses_and_their_eV_above_it_on_the_structures_mesh": [["C to 1 Mo (×3); H to 1 Mo (×2); C to 3 Mo; O to 3 Mo", 0.0], ["C to 2 Mo (×2); C to 1 Mo; O to 2 Mo", 0.01], ["C to 1 Mo; H to 1 Mo; C to 2 Mo (×3); O to 2 Mo", 0.04], ["C to 2 Mo (×3); O to 2 Mo", 0.05]], "structure_Å": "C1 0.00 0.00 2.70; H2 -0.65 -0.73 3.21; H3 -0.73 0.68 2.14; H4 0.45 0.68 3.43; C5 1.06 -0.70 1.86; H6 2.06 -0.14 1.99; C7 1.32 -2.16 2.11; H8 0.67 -2.62 2.87; C9 2.74 -2.58 2.09; C10 3.57 -2.50 3.34; H11 3.61 -1.46 3.68; H12 4.60 -2.84 3.16; H13 3.13 -3.12 4.14; O14 2.87 -3.92 1.45; Mo(s) -0.31 0.34 0.10; Mo(s) 2.44 0.31 0.03; Mo(s) 0.51 -2.17 0.08; Mo(s) 3.42 -2.24 0.08; Mo(s) 4.33 -4.85 0.08; Mo(s) 1.49 -4.75 0.07"}, "run_times": ["a search for a fragment's poses with the learned potential PET-MAD (78 atoms): 215 s on 16 vCPUs (AMD EPYC).", "relaxations with a learned potential, and not DFT (78 atoms): 14 s on one shared H100.", "rev-vdW-DF2 relaxation of a slab, 6 runs (64 to 78 atoms): 29 to 242 s each on 16 vCPUs (AMD EPYC, Intel Xeon).", "rev-vdW-DF2 single point on a slab, with a search for lower electronic states, 4 runs (64 to 78 atoms): 20 to 451 s each on 16 vCPUs (AMD EPYC, Intel Xeon).", "r²SCAN+rVV10 single point on a slab, with a search for lower electronic states, 2 runs (64 to 78 atoms): 166 to 535 s each on 16 vCPUs (AMD EPYC, Intel Xeon).", "optB88-vdW single point on a slab, with a search for lower electronic states, 2 runs (64 to 78 atoms): 41 to 168 s each on 16 vCPUs (AMD EPYC, Intel Xeon).", "RPBE single point on a slab, with a search for lower electronic states, 2 runs (64 to 78 atoms): 41 to 45 s each on 16 vCPUs (AMD EPYC).", "rev-vdW-DF2 force constants of an adsorbate by finite differences in the DFT code, 3 runs (78 atoms): 331 to 709 s each on 16 vCPUs (AMD EPYC)."]}